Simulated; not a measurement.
{"formula": "SrIn2P2", "space_group": "P6_3/mmc", "property": "lattice thermal conductivity", "of": {"temperature_K": 300}, "method": {"name": "the phonons' Boltzmann equation with three-phonon, four-phonon and isotope scattering, and wave-like tunnelling between branches, on forces from r²SCAN+rVV10", "program": "The DFT code, phono3py 4.13 and FourPhonon 1.3, with our own scripts for the force constants", "known_error": "In our test of r²SCAN near 300 K on 44 crystals that are bonded in three dimensions, it lay typically 13% above single crystals' measured values and 50% above polycrystals', and one in ten was off by a factor of 2."}, "notes": ["The conductivity is a mean over directions, for the perfect lattice as it is at 0 K, whether or not that survives to this temperature.", "The force constants were fitted to the forces in 68 randomly displaced supercells, with Born charges found by perturbation theory with r²SCAN.", "The strongest bonds set the cubic forces' share, which says little of a loosely held atom.", "The carriers' medians are weighted by the heat that each mode carries, and that of the free path needn't be the product of the other two. These medians follow whichever modes still carry the heat, so more scattering can raise them.", "Branches are counted from the lowest at each wavevector.", "The phonons' mesh has 867 wavevectors, and a listed mode's share of the heat is that of all its equivalent wavevectors together. The modes nearest Γ also stand for the longer waves that the mesh misses, so their shares, and those of the lowest frequencies, depend on the mesh.", "Tunnelling between branches is in the conductivity, and is left out of the shares of the heat and of the medians.", "The grains' walls are taken to scatter every phonon. The values by axis within one grain have the bulk crystal's tunnelling.", "Wavevectors q are in the reciprocal axes of the conventional cell."], "caution": "Some of these results are doubtful; see the notes after them.", "structure": {"cell": {"a": 4.105, "c": 17.855}, "sites": [["Sr", "2a", 0, 0, 0], ["In", "4f", "1/3", "2/3", 0.1722], ["P", "4f", "1/3", "2/3", 0.6087]], "relaxed_in": "r²SCAN+rVV10", "starting_structure": "a measured one from the Crystallography Open Database"}, "values": {"conductivity_W_per_m_K": 7.8, "conductivity_by_axis_W_per_m_K": {"a": 8.8, "b": 8.8, "c": 5.8}, "isotopically_pure_conductivity_W_per_m_K": 7.8, "conductivity_in_100_nm_grains_W_per_m_K": 4.2, "conductivity_by_axis_within_one_100_nm_grain_W_per_m_K": {"a": 4.8, "b": 4.8, "c": 2.9}, "frequency_below_which_heat_is_carried_in_100_nm_grains_cm-1": {"50%": 70, "90%": 130}, "percent_of_heat_by_the_lowest_three_branches_in_100_nm_grains": 36, "lattice_thermal_diffusivity_mm2_per_s": 5.3, "isochoric_heat_capacity_MJ_per_m3_K": 1.48, "heat_carriers": {"median_free_path_nm": 68, "median_speed_km_per_s": 2.4, "median_lifetime_ps": 34, "percent_of_heat_capacity_that_carries_half_the_heat": 1.2}, "frequency_below_which_heat_is_carried_cm-1": {"50%": 51, "90%": 119}, "percent_of_heat_by_frequency_cm-1": {"0 to 20": 9, "20 to 40": 28, "40 to 60": 25, "60 to 80": 14, "80 to 100": 10, "100 to 120": 4, "120 to 140": 5, "over 140": 4}, "percent_of_heat_by_branch": {"1": 16, "2": 19, "3": 15, "4": 9, "5": 15, "6": 2, "7 to 30": 24}, "modes_that_carry_the_most_heat": [{"branch": 3, "at": "q = (1/17, 0, 0)", "equivalent_wavevectors": 6, "frequency_cm-1": 26, "speed_km_per_s": 4.7, "lifetime_ps": 130, "percent_of_heat": 6.8}, {"branch": 2, "at": "q = (1/17, 0, 1/3)", "equivalent_wavevectors": 12, "frequency_cm-1": 24, "speed_km_per_s": 2.7, "lifetime_ps": 140, "percent_of_heat": 5.0}, {"branch": 2, "at": "q = (1/17, 0, 0)", "equivalent_wavevectors": 6, "frequency_cm-1": 16, "speed_km_per_s": 2.8, "lifetime_ps": 250, "percent_of_heat": 4.5}, {"branch": 5, "at": "q = (1/17, 0, 1/3)", "equivalent_wavevectors": 12, "frequency_cm-1": 38, "speed_km_per_s": 4.3, "lifetime_ps": 43, "percent_of_heat": 3.8}, {"branch": 5, "at": "q = (1/17, 1/17, 1/3)", "equivalent_wavevectors": 12, "frequency_cm-1": 51, "speed_km_per_s": 4.0, "lifetime_ps": 53, "percent_of_heat": 3.2}, {"branch": 1, "at": "q = (1/17, 0, 0)", "equivalent_wavevectors": 6, "frequency_cm-1": 14, "speed_km_per_s": 2.6, "lifetime_ps": 190, "percent_of_heat": 3.0}, {"branch": 5, "at": "q = (2/17, 0, 1/3)", "equivalent_wavevectors": 12, "frequency_cm-1": 58, "speed_km_per_s": 4.1, "lifetime_ps": 41, "percent_of_heat": 2.4}, {"branch": 1, "at": "q = (1/17, 0, 1/3)", "equivalent_wavevectors": 12, "frequency_cm-1": 22, "speed_km_per_s": 2.6, "lifetime_ps": 73, "percent_of_heat": 2.3}], "heat_capacity_weighted_anharmonic_linewidth_percent_of_frequency": 1.3, "cubic_forces_at_classical_thermal_displacements_percent_of_harmonic": 18, "four_phonon_percent_of_heat_carrying_phonons_scattering": 7, "tunnelling_percent_of_conductivity": 1}, "ground_state": {"method": "r²SCAN+rVV10", "program": "dft", "energy_above_hull_meV_per_atom": 0, "magnetic_order": "none"}, "notes_on_the_results": {"notes": ["The conductivity would be 8% higher without four-phonon scattering, and 2% lower in the relaxation-time approximation.", "Our own correction for the longest sound waves, which phono3py's mesh samples poorly, gives 12% of the conductivity.", "By the fitted force constants, the lowest optical mode at Γ is 36 cm⁻¹, moving the atoms mostly perpendicular to c, with 61% of its kinetic energy on In, 25% on Sr and 14% on P; and the lowest mode of the waves that double the cell, at A, is 24 cm⁻¹, moving the atoms mostly perpendicular to c, with 61% of its kinetic energy on In, 23% on Sr and 16% on P. Under 40 cm⁻¹ the fit can be off by tens of cm⁻¹, and can hide a weak instability.", "A separate calculation of its harmonic spectrum, by frozen waves, found no imaginary mode at its own wavevectors.", "The remaining notes are on the crystal's structure and ground state.", "Learned potentials relaxed some other structures of this formula and put them higher, and DFT didn't calculate them, so one may still be lower.", "At its size, the gap in r²SCAN+rVV10 is typically 20 to 40% too narrow, by our tests, and can be under half the real one."]}, "run_times": {"this_property": ["Drawing of randomly displaced supercells: 1 s on 4 vCPUs (AMD EPYC).", "r²SCAN+rVV10 single point, 70 runs: from 5 s (50 atoms, 4 k-points) to 30 s (50 atoms, 24 k-points) on 16 vCPUs (AMD EPYC), summing to 13 min.", "r²SCAN+rVV10 single point, 2 runs (40 atoms, 4 k-points): 18 to 19 s each on 4 vCPUs (AMD EPYC).", "r²SCAN DFPT permittivity and Born charges with their ground state (10 atoms, 243 k-points, further k-points of its own for the field's response): 42 s on 16 vCPUs (AMD EPYC).", "phono3py and FourPhonon, phonon Boltzmann transport with three-phonon scattering and randomly sampled four-phonon processes, after a fit of force constants to given forces (10 atoms, 867 three-phonon q-points): 2.9 min on 16 vCPUs (AMD EPYC).", "Together these used 4.6 vCPU-hours."]}}